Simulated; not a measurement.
{"material": "amorphous SiO₂/largely crystalline HfO₂ with an oxide layer of Sn, at 10.9×10¹⁴ cations/cm²", "family": "thinner and thicker dipole layers between amorphous silica and largely crystalline hafnia", "design": {"dopant": "Sn", "codopant": null, "share": 50, "cations": 12}, "added_cations_1e14_per_cm2": {"Sn": 10.88}, "method": "Learned potentials made this structure. NEP89 quenched the two films, and PET-MAD relaxed them, and then, with every mass set to 25 u, melted the middle of the stack at 5000 K, held it at 3200 K for 4.5 ps, cooled it to 1400 K in 9 ps and then to 100 K, and relaxed it. r²SCAN at 500 eV (PAW, Γ point, dipole correction) then relaxed it for up to 12 steps, towards 0.12 eV/Å. Atoms tagged 0 stayed where the potentials put them, and those tagged 2 moved as one body. The undoped stacks' and crystalline oxides' values were calculated beforehand in the DFT code, with the same PAW files. A threshold shift is the vacuum step of a blank, which is the same stack with a layer of HfO₂, less this stack's. The blank's layer has as many cations as this one. What HSE06 adds to the blank is taken from a blank with eight. No cell was tested for whether bonds still join the silica to the hafnia.", "check_against_measurements": "At this dose the method failed its check. With La, Al and Y, mean shifts from the blank were 0.37 V off, where predicting no shift gives 0.29, though the three came out in the measured order. From the stack with no layer, which wasn't the check's zero, they were 0.20 V off. The measured values were interpolated or scaled from other doses, and the other elements and quantities are unchecked at this one. No measured shift was compared for Sn.", "limits": "There is no silicon channel, gate metal or fixed charge, and the layer was put at the interface by hand. The potentials have no explicit long-range electrostatics. PET-MAD's energies favour large dipoles more than r²SCAN's do, so it probably exaggerates differences between layers. The slab's free faces can set its gap. The melt's height is fixed by an assumed volume for each oxide, which the added thickness mostly repeats.", "note": "This is one small glass. Its step scatters from glass to glass by 0.6 to 1.2 V, depending on the layer, so only the mean of many is a prediction. A state's shares are as the DFT code divides it among the atoms, and another division would give other shares.", "zero_of_the_shifts": "The blank only adds HfO₂ to HfO₂, which should shift nothing, yet its vacuum step lies 0.41 ± 0.05 V from that of the stack with no layer, for an unknown cause. So the zero of these shifts is unsure by about that much, and those from the blank were mostly more negative than the measured ones.", "threshold_shift_of_all_cells_V": {"mean": 0.073, "standard_error": 0.07, "cells": 122, "mean_from_the_stack_with_no_layer": 0.473}, "r2SCAN": {"vacuum_step_hafnia_less_silica_eV": -1.468, "slab_gap_eV": 2.757, "highest_filled_state_shares": {"O": 0.95, "Si": 0.0, "Hf": 0.04, "Sn": 0.01}, "lowest_empty_state_shares": {"O": 0.57, "Si": 0.05, "Hf": 0.01, "Sn": 0.36}, "threshold_shift_V": -0.219, "largest_force_left_eV_per_angstrom": 0.114, "dopants": {"Sn": {"effective_coordination_number": 5.01, "oxygen_bond_angstrom": 2.032, "share_of_its_oxygens_on_Si": 0.49, "share_of_its_oxygens_on_Hf": 0.37}}, "Si_O_Si_bridges": 37, "oxygens_on_one_Si": 22, "O_O_bonds": 0}, "structure_from_the_learned_potentials": {"cell_angstrom": [10.5, 10.5, 31.0], "elements": "O O O O O Si O Si O O O O Si O Si O Si O Si O O O O Si O Si Si Si O Si O O O Si O Si Si O Si Si O O Si O O Si O Si O O O O O O O Si Si O O O O Si O O O O O O Si O O Si O Hf O O O O Hf Hf O O Hf O O Hf O O Hf O Hf O O O O O Hf O Hf O O O O O O O Hf O O O Hf Hf Hf O O Hf O Hf Hf O O O Hf Hf Hf O O O O O O Hf Hf Hf O O Hf O O O O O O Hf O O Sn O Sn O O O O Sn O O O O Sn O O Sn O O Sn Sn O Sn Sn O O O O O Sn Sn Sn O O O", "tags": "000101110101011001100000000101101110000000101101110011000101111110111101122221211211221121212222121122221221211221121212221111222112111211111212111111111111111111111111111111111111", "positions_angstrom": [[1.98, 3.914, 8.036], [7.871, 2.614, 8.154], [5.545, 5.747, 6.658], [5.491, 8.311, 10.57], [4.013, 0.08, 6.078], [9.7, 5.197, 15.781], [4.015, 6.21, 9.85], [0.714, 7.562, 17.189], [9.98, 6.447, 5.276], [6.694, 7.272, 16.463], [4.756, 4.007, 8.425], [1.964, 2.902, 12.138], [0.583, 4.335, 8.765], [7.337, 9.788, 9.538], [4.004, 7.668, 10.573], [0.914, 9.46, 9.015], [7.845, 2.907, 6.539], [0.212, 6.564, 15.944], [2.319, 10.103, 9.533], [8.814, 4.104, 6.018], [8.344, 1.584, 5.703], [6.611, 7.559, 8.335], [1.002, 4.284, 5.622], [5.262, 9.753, 6.694], [1.362, 9.98, 6.502], [8.335, 0.04, 6.226], [10.143, 5.045, 6.116], [6.793, 10.234, 13.484], [5.351, 8.254, 6.07], [7.488, 4.585, 11.371], [9.044, 4.778, 17.204], [2.798, 0.661, 8.329], [1.619, 8.707, 16.406], [8.449, 10.03, 10.683], [7.772, 0.297, 14.674], [9.176, 7.733, 5.914], [5.084, 4.227, 6.856], [10.095, 8.07, 7.211], [2.203, 3.553, 6.448], [0.196, 9.522, 7.567], [6.27, 3.27, 6.288], [4.989, 9.603, 8.281], [3.277, 3.762, 12.299], [9.394, 0.018, 7.481], [9.106, 0.935, 10.142], [4.784, 4.764, 9.859], [2.123, 1.965, 6.143], [3.668, 6.574, 13.323], [0.157, 4.06, 15.167], [6.288, 5.012, 10.361], [6.756, 10.362, 6.565], [8.835, 9.25, 5.297], [5.212, 6.19, 13.704], [3.574, 7.648, 12.115], [10.26, 2.956, 8.938], [2.582, 0.539, 6.73], [6.294, 7.138, 6.788], [0.504, 6.832, 12.714], [7.734, 7.048, 6.107], [2.916, 5.249, 12.787], [8.282, 3.361, 10.656], [5.277, 6.687, 16.964], [8.405, 5.912, 11.497], [2.828, 7.226, 14.537], [2.234, 0.343, 10.94], [10.331, 5.324, 7.719], [3.076, 8.681, 9.751], [0.604, 5.332, 10.091], [8.834, 2.412, 9.483], [1.794, 0.242, 18.241], [3.7, 4.014, 6.04], [6.114, 8.835, 9.194], [5.416, 2.595, 18.681], [1.826, 7.344, 24.196], [5.323, 0.661, 25.724], [0.075, 0.974, 23.898], [5.322, 3.468, 25.662], [5.349, 7.64, 22.067], [8.826, 2.094, 24.191], [1.284, 2.562, 15.815], [3.6, 7.336, 20.176], [1.823, 0.661, 25.719], [3.512, 3.633, 21.455], [10.404, 10.233, 19.93], [5.327, 8.721, 25.67], [5.326, 7.345, 24.201], [5.184, 4.86, 21.64], [1.772, 2.334, 22.064], [3.576, 10.01, 25.296], [1.835, 7.585, 22.029], [0.077, 10.012, 25.294], [10.345, 1.643, 13.28], [3.575, 0.976, 23.904], [8.826, 5.909, 25.721], [5.321, 5.908, 25.724], [7.079, 8.753, 23.719], [1.714, 1.019, 20.244], [0.075, 6.228, 23.902], [5.222, 1.104, 20.009], [7.182, 5.225, 20.161], [1.824, 5.908, 25.717], [3.575, 6.228, 23.901], [1.822, 3.468, 25.657], [7.075, 6.229, 23.908], [0.774, 2.89, 17.651], [3.569, 3.498, 23.707], [0.073, 4.757, 25.286], [1.904, 10.066, 21.567], [0.075, 8.748, 23.716], [0.099, 2.288, 20.181], [0.062, 3.726, 21.655], [3.571, 4.758, 25.288], [5.324, 2.094, 24.195], [8.792, 2.333, 22.103], [3.372, 2.07, 20.159], [7.077, 10.011, 25.3], [5.481, 2.352, 21.737], [1.824, 2.093, 24.188], [6.987, 9.141, 21.618], [1.828, 8.719, 25.665], [8.824, 3.47, 25.66], [0.07, 3.499, 23.703], [1.842, 6.294, 20.162], [5.491, 6.386, 20.358], [0.066, 8.9, 21.607], [7.121, 7.718, 20.176], [7.073, 3.502, 23.709], [7.075, 0.979, 23.91], [8.827, 8.72, 25.673], [4.464, 0.271, 16.501], [0.059, 7.43, 20.24], [7.073, 4.759, 25.293], [7.138, 3.75, 21.548], [3.615, 8.86, 21.546], [8.824, 10.098, 21.853], [8.83, 0.662, 25.721], [8.81, 6.352, 20.554], [8.84, 7.626, 22.117], [8.878, 4.927, 22.01], [3.946, 9.996, 19.463], [3.3, 4.657, 19.543], [3.584, 8.752, 23.714], [9.935, 8.449, 17.703], [8.826, 7.347, 24.201], [9.405, 8.708, 10.853], [0.085, 0.775, 15.964], [9.677, 0.116, 14.282], [1.564, 6.704, 18.211], [7.765, 7.58, 14.869], [4.209, 7.85, 17.169], [4.265, 3.197, 13.501], [9.028, 1.264, 18.274], [7.031, 0.157, 20.083], [4.332, 3.981, 17.804], [0.911, 9.747, 13.451], [6.625, 8.615, 13.713], [4.071, 3.77, 10.899], [5.38, 0.488, 13.548], [10.362, 10.389, 17.767], [5.375, 5.867, 18.389], [1.808, 4.846, 21.632], [5.735, 4.365, 14.309], [10.256, 4.887, 19.843], [5.917, 2.869, 15.57], [4.478, 1.576, 15.011], [1.015, 7.915, 14.246], [2.514, 1.339, 14.491], [1.634, 1.047, 12.652], [9.569, 3.367, 18.514], [9.512, 8.587, 14.728], [5.172, 10.151, 21.709], [7.0, 4.093, 12.824], [3.194, 3.013, 16.42], [7.735, 10.371, 12.122], [3.335, 9.568, 17.494], [8.8, 1.062, 20.393], [10.062, 6.784, 11.038], [8.033, 2.925, 19.846], [4.82, 5.287, 16.161], [8.493, 5.747, 14.812]]}, "structure_after_r2SCAN": {"cell_angstrom": [10.5, 10.5, 31.0], "elements": "O O O O O Si O Si O O O O Si O Si O Si O Si O O O O Si O Si Si Si O Si O O O Si O Si Si O Si Si O O Si O O Si O Si O O O O O O O Si Si O O O O Si O O O O O O Si O O Si O Hf O O O O Hf Hf O O Hf O O Hf O O Hf O Hf O O O O O Hf O Hf O O O O O O O Hf O O O Hf Hf Hf O O Hf O Hf Hf O O O Hf Hf Hf O O O O O O Hf Hf Hf O O Hf O O O O O O Hf O O Sn O Sn O O O O Sn O O O O Sn O O Sn O O Sn Sn O Sn Sn O O O O O Sn Sn Sn O O O", "tags": "000101110101011001100000000101101110000000101101110011000101111110111101122221211211221121212222121122221221211221121212221111222112111211111212111111111111111111111111111111111111", "positions_angstrom": [[1.98, 3.914, 8.036], [7.871, 2.614, 8.154], [5.545, 5.747, 6.658], [5.44, 8.256, 10.554], [4.013, 0.08, 6.078], [9.545, 4.969, 15.555], [3.991, 6.139, 9.81], [0.564, 7.267, 16.986], [9.98, 6.447, 5.276], [6.497, 7.11, 16.164], [4.756, 4.007, 8.425], [1.891, 2.774, 12.078], [0.583, 4.335, 8.765], [7.261, 9.811, 9.619], [3.96, 7.603, 10.494], [0.914, 9.46, 9.015], [7.845, 2.907, 6.539], [0.062, 6.318, 15.727], [2.359, 10.038, 9.475], [8.814, 4.104, 6.018], [8.344, 1.584, 5.703], [6.611, 7.559, 8.335], [1.002, 4.284, 5.622], [5.262, 9.753, 6.694], [1.362, 9.98, 6.502], [8.335, 0.04, 6.226], [10.143, 5.045, 6.116], [6.744, 10.169, 13.442], [5.351, 8.254, 6.07], [7.45, 4.504, 11.383], [8.891, 4.505, 16.969], [2.798, 0.661, 8.329], [1.437, 8.462, 16.205], [8.473, 9.993, 10.658], [7.681, 0.156, 14.683], [9.176, 7.733, 5.914], [5.084, 4.227, 6.856], [10.095, 8.07, 7.211], [2.203, 3.553, 6.448], [0.196, 9.522, 7.567], [6.27, 3.27, 6.288], [4.989, 9.603, 8.281], [3.194, 3.65, 12.238], [9.394, 0.018, 7.481], [9.124, 0.905, 10.128], [4.756, 4.705, 9.866], [2.123, 1.965, 6.143], [3.598, 6.49, 13.205], [-0.011, 3.846, 14.917], [6.253, 4.943, 10.385], [6.756, 10.362, 6.565], [8.835, 9.25, 5.297], [5.169, 6.104, 13.499], [3.449, 7.568, 12.006], [10.26, 2.956, 8.938], [2.582, 0.539, 6.73], [6.294, 7.138, 6.788], [0.439, 6.672, 12.666], [7.734, 7.048, 6.107], [2.848, 5.139, 12.733], [8.288, 3.323, 10.657], [5.122, 6.486, 16.724], [8.326, 5.864, 11.558], [2.776, 7.163, 14.414], [2.386, 0.216, 10.915], [10.331, 5.324, 7.719], [3.069, 8.583, 9.597], [0.585, 5.309, 10.094], [8.842, 2.392, 9.47], [1.704, -0.004, 17.973], [3.7, 4.014, 6.04], [6.087, 8.819, 9.205], [5.332, 2.262, 18.439], [1.749, 6.996, 23.913], [5.246, 0.313, 25.441], [-0.002, 0.626, 23.614], [5.245, 3.12, 25.379], [5.274, 7.284, 21.777], [8.749, 1.746, 23.908], [1.087, 2.3, 15.501], [3.528, 7.029, 19.891], [1.746, 0.313, 25.436], [3.444, 3.319, 21.184], [10.351, 9.9, 19.671], [5.25, 8.373, 25.387], [5.25, 6.997, 23.917], [5.11, 4.519, 21.394], [1.671, 1.992, 21.788], [3.499, 9.661, 25.012], [1.769, 7.232, 21.743], [0.0, 9.663, 25.01], [10.38, 1.566, 13.352], [3.498, 0.627, 23.621], [8.749, 5.56, 25.438], [5.244, 5.559, 25.44], [7.002, 8.405, 23.436], [1.647, 0.695, 20.023], [-0.002, 5.879, 23.619], [5.154, 0.782, 19.776], [7.084, 4.877, 19.895], [1.747, 5.559, 25.434], [3.498, 5.88, 23.618], [1.745, 3.12, 25.373], [6.998, 5.881, 23.625], [0.616, 2.62, 17.337], [3.492, 3.149, 23.423], [-0.004, 4.409, 25.003], [1.82, 9.718, 21.322], [-0.002, 8.4, 23.432], [0.025, 1.954, 19.889], [-0.021, 3.384, 21.368], [3.494, 4.41, 25.005], [5.247, 1.745, 23.912], [8.72, 1.987, 21.818], [3.304, 1.75, 19.932], [7.0, 9.663, 25.017], [5.418, 2.006, 21.484], [1.747, 1.745, 23.905], [6.917, 8.78, 21.336], [1.752, 8.371, 25.382], [8.747, 3.121, 25.377], [-0.007, 3.151, 23.42], [1.789, 5.978, 19.896], [5.389, 6.022, 20.072], [-0.012, 8.556, 21.334], [7.025, 7.368, 19.883], [6.996, 3.154, 23.426], [6.998, 0.63, 23.627], [8.75, 8.372, 25.39], [4.424, -0.013, 16.253], [-0.019, 7.076, 19.988], [6.996, 4.41, 25.01], [7.058, 3.413, 21.284], [3.545, 8.534, 21.279], [8.749, 9.754, 21.569], [8.753, 0.314, 25.438], [8.714, 6.007, 20.269], [8.739, 7.287, 21.829], [8.798, 4.586, 21.727], [3.812, 9.721, 19.249], [3.33, 4.374, 19.281], [3.507, 8.403, 23.431], [9.791, 8.147, 17.508], [8.75, 6.999, 23.918], [9.369, 8.628, 10.741], [-0.004, 0.47, 15.743], [9.524, -0.068, 14.047], [1.46, 6.406, 17.957], [7.616, 7.389, 14.596], [4.068, 7.615, 17.099], [4.19, 3.077, 13.433], [8.929, 0.928, 18.015], [6.952, -0.184, 19.823], [4.353, 3.674, 17.468], [0.749, 9.581, 13.187], [6.516, 8.552, 13.512], [4.011, 3.689, 10.856], [5.38, 0.495, 13.423], [10.278, 10.076, 17.52], [5.376, 5.556, 18.059], [1.723, 4.5, 21.323], [5.628, 4.282, 14.22], [10.143, 4.535, 19.553], [5.724, 2.84, 15.61], [4.368, 1.452, 14.915], [0.933, 7.814, 14.146], [2.471, 1.057, 14.32], [1.579, 0.888, 12.532], [9.434, 3.052, 18.24], [9.363, 8.402, 14.517], [5.108, 9.803, 21.455], [6.932, 3.924, 12.796], [3.066, 2.708, 16.198], [7.91, 10.321, 12.194], [3.246, 9.362, 17.276], [8.722, 0.722, 20.118], [9.987, 6.706, 11.011], [7.929, 2.581, 19.577], [4.544, 5.174, 15.867], [8.304, 5.546, 14.636]]}, "run_times": ["melt and quench of 2 cells with the learned potential PET-MAD, 64 runs (180 atoms): 2,368 to 6,278 s each on 4 vCPUs (AMD EPYC, Intel Xeon).", "r²SCAN relaxation, 126 runs (180 atoms): 95 to 953 s each on 16 vCPUs (AMD EPYC, Intel Xeon).", "HSE06 single point, 4 runs (180 atoms): 495 to 912 s each on 16 vCPUs (AMD EPYC, Intel Xeon)."]}